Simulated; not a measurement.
{"material": "Al0.75Sc0.25N with Mg on 18.8% of the cation sites and compensating vacancies on 6.25% of the N sites, stress-free", "wanted": "its permittivity, stiffness and piezoelectric constants", "series": ["Wurtzites with 9 Mg on cation sites and 3 anion vacancies, in a cell of 48 formula units, stress-free: the host changes", "Al0.75Sc0.25N with 3n Mg on cation sites and n anion vacancies, in a cell of 48 formula units, stress-free: the number n changes", "Al0.75Sc0.25N with 9 X on cation sites and 3 anion vacancies, in a cell of 48 formula units, stress-free: the element X changes"], "method": "Plane-wave PAW DFT in our DFT code, at 0 K, in a neutral periodic cell of 48 formula units, Al27Sc12Mg9N45, with a smooth cutoff centred at 570 eV (510 in HSE06). Structures were searched with the learned potential PET-MAD, and relaxed on the forces of r²SCAN+rVV10. The cations are in one fixed quasi-random arrangement. Vacancies and guest anions are on the lowest sites that a search of the stress-free phase found. The cell's a and c are relaxed, and it keeps its hexagonal shape. Values in r²SCAN, PBEsol, LDA and HSE06 are each relaxed again in that functional, on its own lattice. Gaps are between the last filled and the first empty level on four k-points that include Γ, after a search for lower electronic states. Optical permittivities and Born charges are by perturbation theory, on k-points that our DFT code refines. The ions' harmonic response, the stiffness and the Berry phases are by finite differences on the k-point (¼, ¼, ¼), and in HSE06 on those four points.", "definitions": "Permittivities are relative and at fixed strain, stiffnesses are at fixed field, and piezoelectric constants are the proper ones. All are those of one domain, with no part from moving walls, hopping defects or a change of phase. Axis 3 is c, from a cation to the anion that it bonds along c, and the tensors are averaged about it. d33f = e33/C33 and e31f = e31 − e33·C13/C33 are a clamped film's, kt² = e33²/(e33² + ε₀·ε33·C33), and the sound speed is the longitudinal one at open circuit. The effective polar frequency is that at which one vibration with all the Born charges' strength would give the ions' part of the permittivity. The shifts are means along axis 3, for a field or a strain along it, and linearity is tested only there. Coordinations are Hoppe's effective ones.", "known_errors": ["Mean errors of r²SCAN+rVV10 against measurements at room temperature, with marks that were set beforehand: undoped wurtzites' stiffness, 5% on 15 values (mark 10%); undoped wurtzites' piezoelectric constants, 17% on 6 values (mark 20%); undoped wurtzites' static permittivity, 8% on 5 values (mark 15%); AlScN's stiffness, 5% on 14 values (mark 10%) and 8% on 6 changes with doping (mark 50%); AlScN's piezoelectric constants e, 10% on 11 values (mark 20%) and 22% on 2 changes with doping (mark 50%); AlScN's piezoelectric constants d, 13% on 7 values (mark 30%); d33 in wurtzite alloys other than AlScN, 57% on 4 values (mark 30%), which misses; their gain in d33, 37% on 6 changes with doping (mark 50%); AlN alloys' coupling, 36% on 7 values (mark 30%) and 65% on 2 changes with doping (mark 50%), which misses; AlN alloys' sound speed, 6% on 5 values (mark 7%) and 20% on 3 changes with doping (mark 50%); AlN alloys' static permittivity, 19% on 8 values (mark 20%); wurtzites' optical permittivity, 12% on 11 values (mark 10%) and 37% on 5 changes with doping (mark 50%), which misses.", "For AlN and its alloys alone, the sizes were off by these amounts: static permittivity −35 to +15% (9 values); constants e −13 to +24% (14 values); constants d −22 to +28% (9 values); coupling −4 to +94% (7 values); stiffness −16 to +14% (19 values); optical permittivity −6 to −3% (3 values).", "Most alloys' measured values are films' or resonators', and laboratories differ by up to about half, so that error may not all be the method's. Strained films, GaN's piezoelectric constants and hosts other than AlN, GaN and ZnO weren't checked against measurements.", "Against denser k-meshes, in three alloys, the semilocal permittivities, stiffnesses and e33 moved by 0.2% at most, and the shears' e by under 2%.", "In 8 polar cells VASP, along our DFT code's patterns of shifts, differed on average by 12.6% in the ions' part of ε33, 1.2% in e33 and 0.3% in C33.", "In 12 nitride alloys, the standard deviation between two or three quasi-random arrangements was 0 to 8% in e33, 1 to 12% in d33f and 0 to 5% in ε33."], "doubts": ["Some of these results are doubtful; see the notes after them."], "phases": {"wurtzite": {"static_permittivity_33": {"r²SCAN+rVV10": 17.47, "r²SCAN": 16.08, "HSE06": 15.66}, "static_permittivity_11": {"r²SCAN+rVV10": 9.34, "r²SCAN": 9.31, "HSE06": 9.05}, "optical_permittivity_33": {"r²SCAN+rVV10": 5.5, "r²SCAN": 5.36, "HSE06": 5.03}, "optical_permittivity_11": {"r²SCAN+rVV10": 4.99, "r²SCAN": 4.93, "HSE06": 4.68}, "e33_C_per_m2": {"r²SCAN+rVV10": 3.74, "r²SCAN": 3.25, "HSE06": 3.29}, "e31_C_per_m2": {"r²SCAN+rVV10": -0.74, "r²SCAN": -0.68, "HSE06": -0.68}, "e15_C_per_m2": {"r²SCAN+rVV10": -0.17, "r²SCAN": -0.19, "HSE06": -0.19}, "d33_pm_per_V": {"r²SCAN+rVV10": 368.5, "r²SCAN": 95.7, "HSE06": 109.8}, "d31_pm_per_V": {"r²SCAN+rVV10": -108.9, "r²SCAN": -29.0, "HSE06": -33.2}, "d15_pm_per_V": {"r²SCAN+rVV10": -1.7, "r²SCAN": -2.1, "HSE06": -2.0}, "d33f_pm_per_V": {"r²SCAN+rVV10": 48.68, "r²SCAN": 32.69, "HSE06": 34.31}, "e31f_C_per_m2": {"r²SCAN+rVV10": -6.23, "r²SCAN": -4.21, "HSE06": -4.43}, "thickness_coupling_kt2_percent": {"r²SCAN+rVV10": 54.0, "r²SCAN": 42.7, "HSE06": 44.9}, "C33_GPa": {"r²SCAN+rVV10": 77, "r²SCAN": 99, "HSE06": 96}, "C11_GPa": {"r²SCAN+rVV10": 255, "r²SCAN": 253, "HSE06": 254}, "C12_GPa": {"r²SCAN+rVV10": 133, "r²SCAN": 127, "HSE06": 128}, "C13_GPa": {"r²SCAN+rVV10": 113, "r²SCAN": 108, "HSE06": 109}, "C44_GPa": {"r²SCAN+rVV10": 98, "r²SCAN": 93, "HSE06": 95}, "sound_speed_along_c_km_per_s": {"r²SCAN+rVV10": 7.25, "r²SCAN": 7.43, "HSE06": 7.43}, "gap_eV": {"r²SCAN+rVV10": 1.39, "r²SCAN": 1.55, "HSE06": 2.18}, "lattice_constants_A": {"r²SCAN+rVV10": [3.346, 4.755], "r²SCAN": [3.333, 4.85], "HSE06": [3.334, 4.826]}, "no_value": {"PBEsol": "It had 2 of its 24 columns turn over. It ended with a mean buckling of -0.02 Å, 21 columns flat, and its atoms 0.14 Å rms sideways from their sites.", "LDA": "It had 2 of its 24 columns turn over. It ended with a mean buckling of -0.01 Å, 21 columns flat, and its atoms 0.14 Å rms sideways from their sites."}, "what_explains_them_in_r²SCAN+rVV10": {"c_over_a": 1.421, "mean_u": 0.4323, "least_and_most_buckling_of_a_column_A": [-0.08, 0.53], "volume_per_cation_site_A3": 23.05, "density_g_per_cm3": 3.178, "by_element": {"Al": {"coordination": 3.9, "bond_A": 1.901, "bader_charge_e": 2.49, "born_charge_11_33_e": [2.55, 2.66], "shift_against_N_pm_per_MV_per_cm": 0.41, "shift_against_N_pm_per_percent_of_strain": 1.57}, "Mg": {"coordination": 3.3, "bond_A": 2.033, "bader_charge_e": 1.68, "born_charge_11_33_e": [1.8, 2.08], "shift_against_N_pm_per_MV_per_cm": 0.79, "shift_against_N_pm_per_percent_of_strain": 3.69}, "Sc": {"coordination": 4.0, "bond_A": 2.098, "bader_charge_e": 1.88, "born_charge_11_33_e": [2.95, 3.47], "shift_against_N_pm_per_MV_per_cm": 0.66, "shift_against_N_pm_per_percent_of_strain": 1.85}, "N": {"coordination": 3.8, "bond_A": 1.952, "bader_charge_e": -2.33, "born_charge_11_33_e": [-2.68, -2.94]}}, "largest_shear_stress_that_the_held_shape_leaves_GPa": 0.8, "vacancies'_and_guest_anions'_sites": [{"what": "anion vacancy", "bonded_sites": ["Al", "Al", "Mg", "Sc"], "nearest_dopant_A": 2.0, "nearest_vacancy_A": 5.6}, {"what": "anion vacancy", "bonded_sites": ["Al", "Al", "Mg", "Mg"], "nearest_dopant_A": 2.0, "nearest_vacancy_A": 5.6}, {"what": "anion vacancy", "bonded_sites": ["Al", "Mg", "Mg", "Sc"], "nearest_dopant_A": 2.0, "nearest_vacancy_A": 5.6}], "effective_polar_frequency_11_33_per_cm": [588, 387], "ions'_part_of_the_permittivity_33": {"linear": 11.97, "between fields of ±1 MV/cm": 11.96}, "with_the_ions_clamped": {"e33_C_per_m2": -0.1, "C33_GPa": 305}, "ions'_part_of_e33_C_per_m2": {"linear": 3.84, "between strains of ±0.5%": 3.85}}}}, "changes": {"from": "AlN with Sc on 25% of the cation sites, stress-free", "the wurtzite phase's static permittivity along c": {"r²SCAN+rVV10": 5.5, "r²SCAN": 4.1, "HSE06": 3.8, "methods_agree_on_the_sign": "yes"}, "the wurtzite phase's e33, in C/m²": {"r²SCAN+rVV10": 1.49, "r²SCAN": 1.08, "HSE06": 1.02, "methods_agree_on_the_sign": "yes"}, "the wurtzite phase's d33 with its plane clamped, in pm/V": {"r²SCAN+rVV10": 39.62, "r²SCAN": 24.03, "HSE06": 25.11, "methods_agree_on_the_sign": "yes"}, "the wurtzite phase's thickness coupling kt², in %": {"r²SCAN+rVV10": 37.9, "r²SCAN": 27.7, "HSE06": 28.3, "methods_agree_on_the_sign": "yes"}, "the wurtzite phase's C33, in GPa": {"r²SCAN+rVV10": -171, "r²SCAN": -152, "HSE06": -150, "methods_agree_on_the_sign": "yes"}}, "r²SCAN+rVV10_structure_of_the_wurtzite_phase": {"cell_A": [[10.037, 0.0, 0.0], [0.0, 11.59, 0.0], [0.0, 0.0, 9.509]], "fractional_positions": {"Al": "0.0040 0.0078 0.0056; 0.1604 0.2434 0.0094; 0.9971 0.1582 0.2573; 0.1886 0.3962 0.2245; 0.0240 0.0186 0.5237; 0.9951 0.1678 0.7617; 0.9996 0.5009 0.9469; 0.1586 0.9226 0.2599; 0.9977 0.5030 0.5194; 0.1550 0.7514 0.5176; 0.9916 0.6759 0.7551; 0.1605 0.9196 0.7572; 0.3381 0.1659 0.2682; 0.5047 0.3989 0.2651; 0.5073 0.2465 0.5115; 0.3436 0.4990 0.0168; 0.4985 0.7499 0.0060; 0.5070 0.9189 0.2623; 0.4989 0.7454 0.5133; 0.4951 0.9095 0.7547; 0.8371 0.2457 0.0071; 0.6659 0.1642 0.2576; 0.8306 0.2442 0.5129; 0.8342 0.7480 0.0178; 0.8338 0.9268 0.1945; 0.6698 0.4919 0.4437; 0.8391 0.9161 0.7679", "Mg": "0.1505 0.2561 0.4888; 0.1691 0.4078 0.7635; 0.0043 0.6957 0.2660; 0.6549 0.0077 0.5145; 0.6723 0.1624 0.7502; 0.8529 0.3992 0.7467; 0.6709 0.4984 0.0148; 0.8275 0.7265 0.5043; 0.6725 0.7009 0.7696", "Sc": "0.1595 0.7544 0.9910; 0.3276 0.0036 0.0036; 0.4993 0.2568 0.9836; 0.3354 0.9896 0.4885; 0.3206 0.1668 0.7295; 0.4972 0.4222 0.7224; 0.3299 0.6762 0.2433; 0.3167 0.4992 0.4732; 0.3281 0.6629 0.7440; 0.6611 0.0007 0.9813; 0.8527 0.4040 0.2408; 0.6613 0.6723 0.2426", "N": "0.0000 0.0023 0.2051; 0.1675 0.2345 0.2123; 0.9809 0.1561 0.4505; 0.1246 0.4272 0.4057; 0.9948 0.0020 0.7121; 0.1431 0.2469 0.7054; 0.9982 0.1666 0.9623; 0.1618 0.4204 0.0076; 0.1679 0.7715 0.2033; 0.0090 0.6575 0.4716; 0.1408 0.9108 0.4595; 0.0033 0.5131 0.7322; 0.1504 0.7591 0.7232; 0.9823 0.6595 0.9681; 0.1520 0.9290 0.9520; 0.3324 0.0017 0.2346; 0.4992 0.2436 0.2138; 0.3429 0.1722 0.4691; 0.5112 0.4084 0.4710; 0.3286 0.9838 0.7110; 0.5015 0.2512 0.7128; 0.3180 0.1748 0.9535; 0.4966 0.4321 0.9432; 0.3485 0.4831 0.2220; 0.4967 0.7667 0.2039; 0.3238 0.6816 0.4726; 0.5098 0.9005 0.4580; 0.3211 0.4931 0.6870; 0.4962 0.7533 0.7097; 0.3396 0.6580 0.9780; 0.4898 0.9047 0.9538; 0.6691 0.0015 0.2175; 0.8354 0.2355 0.2097; 0.6677 0.1763 0.4582; 0.8343 0.4180 0.4813; 0.6697 0.9817 0.7321; 0.8421 0.2371 0.7052; 0.6781 0.1734 0.9671; 0.8522 0.4103 0.9869; 0.6673 0.4817 0.2379; 0.8309 0.7699 0.2236; 0.6479 0.6494 0.4689; 0.8461 0.7651 0.7110; 0.6692 0.6765 0.9854; 0.8486 0.9128 0.9779"}}, "notes_on_the_results": {"doubts": ["The wurtzite phase's softest strain has a modulus of 9 GPa in r²SCAN+rVV10, 31 GPa in r²SCAN and 28 GPa in HSE06, so the constants d that involve it are uncertain."]}, "run_times": ["one phase's search with PET-MAD, and its r²SCAN+rVV10 relaxations in our DFT code, 2 runs (93 atoms): 465 to 1,993 s each on 8 vCPUs (AMD EPYC).", "r²SCAN+rVV10 relaxations and responses to fields and strains, for 1 phase, in our DFT code (93 atoms): 2,042 s on 16 vCPUs (Intel Xeon).", "the phases relaxed again in r²SCAN, in our DFT code, with steps from PET-MAD (93 atoms): 72 s on 8 vCPUs (AMD EPYC).", "r²SCAN relaxations and responses to fields and strains, for 1 phase, in our DFT code (93 atoms): 1,359 s on 16 vCPUs (Intel Xeon).", "the phases relaxed again in PBEsol, in our DFT code, with steps from PET-MAD (93 atoms): 172 s on 8 vCPUs (AMD EPYC).", "the phases relaxed again in LDA, in our DFT code, with steps from PET-MAD (93 atoms): 115 s on 8 vCPUs (AMD EPYC).", "HSE06 relaxations and responses to fields and strains, for 1 phase, in our DFT code (93 atoms): 149 s on one H100."]}